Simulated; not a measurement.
{"formula": "CePmCl5", "space_group": "P2_1/m", "property": "orbital make-up of the electronic states", "method": {"name": "r²SCAN+U (U = 1 eV on Ce), with Löwdin's projections of the states", "program": "our DFT code", "known_error": "We haven't tested it with a U on an f shell, and without a U another choice of orbitals often changes a share by 10 to 60% of itself, and typically moves a centre by 0.1 eV, or by 0.3 for an early metal's d and 0.7 for a metal's p."}, "notes": ["Our DFT code projects the states on free atoms' orbitals, made orthogonal by Löwdin's method, and our own script averages over energy, so counts and shares are approximate.", "A shell's centre is the mean energy of the middle 80% of its filled states, over all its element's atoms, and its marks are the means around their 10% and 90% points. Its count includes its share of the bonds, so a formally empty shell has one too.", "The U lowers the filled states of the shell that it acts on and raises the empty ones, so these figures depend on its size.", "The shares of the highest filled and the lowest empty state are means over any states that are degenerate with them. Those within 0.3 eV can differ, since a flatter band nearby can outweigh that state.", "The rest of the states lies in shells that aren't named, such as most elements' outer s, or in no orbital, as between the atoms. Most metals' empty p shells aren't projected on, so their neighbours' counts and shares take in part of that weight.", "The d shells of Ce and Pm are wide enough to take in part of the neighbours' states, so their weight in the filled states can be too high.", "These states are calculated without spin–orbit coupling, which would split Ce 4f.", "The remaining notes are on the crystal's structure and ground state.", "Pm is calculated as trivalent, with its 4f electrons held in the core, so their moment and levels are left out. Its PAW file is pslibrary's, regenerated with an added f projector that was set by agreement with VASP.", "Going by its neighbours Nd and Sm, Pm is probably divalent in salts such as its diiodide, but is held trivalent here. This crystal's salt-forming anions can't take three electrons from each Pm, so it may really hold Pm²⁺, with another gap, volume and energy, or lie above a mixture that does.", "r²SCAN+U can choose the wrong magnetic order, or give one to a crystal that really has none."], "caution": "The crystal's structure or ground state is in some doubt; see the notes after the results.", "values": {"filled_shells": {"Ce 5d": {"electrons_per_atom": 1.4, "centre_eV": null, "lower_mark_eV": null, "upper_mark_eV": -0.1}, "Ce 4f": {"electrons_per_atom": 1.3, "centre_eV": -1.11, "lower_mark_eV": -2.8, "upper_mark_eV": -0.2}, "Pm 5d": {"electrons_per_atom": 1.6, "centre_eV": -4.41, "lower_mark_eV": null, "upper_mark_eV": -0.1}, "Cl 3p": {"electrons_per_atom": 5.4, "centre_eV": -5.07, "lower_mark_eV": -6.2, "upper_mark_eV": -4.1}}, "shares_within_0.3_eV_of_the_valence_band_top_percent": {"Pm 5d": 40, "Ce 5d": 24, "Ce 4f": 20, "Cl 3p": 8, "the rest": 8}, "shares_within_0.3_eV_of_the_conduction_band_bottom_percent": {"Ce 4f": 74, "Pm 5d": 13, "Ce 5d": 7, "Cl 3p": 3, "the rest": 2}, "shares_of_the_highest_filled_state_percent": {"Pm 5d": 36, "Ce 4f": 34, "Ce 5d": 19, "Cl 3p": 7, "the rest": 5}, "shares_of_the_lowest_empty_state_percent": {"Ce 4f": 95, "Ce 5d": 4, "Cl 3p": 1, "the rest": 1}, "other_spins_edge_below_the_valence_band_top_eV": 3.71, "other_spins_edge_above_the_conduction_band_bottom_eV": 0.17, "top_and_bottom_have_opposite_spins": false}, "structure": {"cell": {"a": 7.348, "b": 4.076, "c": 12.719, "beta": 91.55}, "sites": [["Ce", "2e", 0.0614, 0.25, 0.3353], ["Pm", "2e", 0.5735, 0.25, 0.8428], ["Cl", "2e", 0.1524, 0.25, 0.5674], ["Cl", "2e", 0.3168, 0.25, 0.0135], ["Cl", "2e", 0.657, 0.25, 0.6285], ["Cl", "2e", 0.667, 0.25, 0.2248], ["Cl", "2e", 0.9525, 0.25, 0.8278]], "relaxed_in": "r²SCAN+U (U = 1 eV on Ce)", "starting_structure": "a calculated one from the Alexandria database"}, "ground_state": {"method": "r²SCAN+U", "program": "our DFT code", "energy_above_hull_meV_per_atom": 0, "magnetic_order_without_the_4f_moments_of_Pm": "ferromagnetic", "kind_of_order_is_decided_in_this_method": false}, "notes_on_the_results": {"notes": ["Part of Ce 5d lies far down, among the s bands, which pull its lower mark down to −9.3 eV, and can pull its centre too, which comes out at −4.93 eV, so neither is given as a value.", "Part of Pm 5d lies far down, among the s bands, which pull its lower mark down to −7.9 eV, so that isn't given as a value.", "Energies are from the valence-band top, and states are counted down to −12 eV, or −17 for Ce 5d, Pm 5d and Cl 3p. A shell may have gaps between its marks, so its centre is a mean and needn't be a level. Weight in a distant band can pull a mark far out, and the centre too.", "The remaining notes are on the crystal's structure and ground state.", "The magnetic order is undecided, since the lowest states are too close to rank with confidence.", "An order of the f orbitals shifts atoms by up to 0.03 Å, which is averaged out in the structure that is given.", "The electrons with a U may settle in several states, and this is the lowest that a search found in this cell."]}, "run_times": {"this_property": ["Our DFT code, r²SCAN+U single point with density of states (14 atoms, 84 k-points, 560-point k-mesh for the density of states, spin-polarised): 6.4 min on 16 vCPUs (Intel Xeon)."]}}